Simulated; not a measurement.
{"material": "amorphous SiO₂/largely crystalline HfO₂ with an oxide layer of 50% Ge and 50% Tl", "family": "dipole layers between amorphous silica and largely crystalline hafnia", "design": {"dopant": "Tl", "codopant": "Ge", "share": 50}, "added_cations_1e14_per_cm2": {"Ge": 3.63, "Tl": 3.63}, "method": "Learned potentials made this structure. NEP89 quenched the two films, and PET-MAD relaxed them, and then, with every mass set to 25 u, melted the middle of the stack at 5000 K, held it at 3200 K for 4.5 ps, cooled it to 1400 K in 9 ps and then to 100 K, and relaxed it. r²SCAN at 500 eV (PAW, Γ point, dipole correction) then relaxed it for up to 12 steps, towards 0.12 eV/Å. Atoms tagged 0 stayed where the potentials put them, and those tagged 2 moved as one body. The undoped stacks' and crystalline oxides' values were calculated beforehand in the DFT code, with the same PAW files. A threshold shift is the vacuum step of a blank, which is the same stack with a layer of HfO₂, less this stack's.", "check_against_measurements": "This method missed its check: for six elements, differences between mean shifts were 0.32 V off, where 0.25 was allowed and predicting no change gives 0.44. That supports a large change's direction, and not its size. The other quantities are unchecked. No measured shift was compared for Ge. No measured shift was compared for Tl.", "limits": "There is no silicon channel, gate metal or fixed charge, and the layer was put at the interface by hand. The potentials have no explicit long-range electrostatics. PET-MAD's energies favour large dipoles more than r²SCAN's do, so it probably exaggerates differences between layers. The slab's free faces can set its gap. The melt's height is fixed by an assumed volume for each oxide, which the added thickness mostly repeats.", "note": "This is one small glass. Its step scatters from glass to glass by 0.6 to 1.2 V, depending on the layer, so only the mean of many is a prediction. A state's shares are as the DFT code divides it among the atoms, and another division would give other shares.", "zero_of_the_shifts": "The blank only adds HfO₂ to HfO₂, which should shift nothing, yet its vacuum step lies 0.26 ± 0.05 V from that of the stack with no layer, for an unknown cause. So the zero of these shifts is unsure by about that much, and those from the blank were mostly more negative than the measured ones.", "threshold_shift_of_all_cells_V": {"mean": -0.809, "standard_error": 0.084, "cells": 128, "mean_from_the_stack_with_no_layer": -0.544}, "r2SCAN": {"vacuum_step_hafnia_less_silica_eV": -1.678, "slab_gap_eV": 3.883, "highest_filled_state_shares": {"O": 0.79, "Si": 0.0, "Hf": 0.01, "Ge": 0.02, "Tl": 0.18}, "lowest_empty_state_shares": {"O": 0.35, "Si": 0.0, "Hf": 0.13, "Ge": 0.01, "Tl": 0.51}, "threshold_shift_V": 0.623, "largest_force_left_eV_per_angstrom": 0.116, "dopants": {"Ge": {"effective_coordination_number": 3.97, "oxygen_bond_angstrom": 1.753, "share_of_its_oxygens_on_Si": 0.23, "share_of_its_oxygens_on_Hf": 0.46}, "Tl": {"effective_coordination_number": 2.84, "oxygen_bond_angstrom": 2.573, "share_of_its_oxygens_on_Si": 0.38, "share_of_its_oxygens_on_Hf": 0.54}}, "Si_O_Si_bridges": 47, "oxygens_on_one_Si": 3, "O_O_bonds": 0}, "structure_from_the_learned_potentials": {"cell_angstrom": [10.5, 10.5, 29.0], "elements": "O Si O O O Si Si Si Si O O Si O O Si O O Si O O O Si O O O O O Si Si Si O O O O O Si O Si O Si O O O Si Si O O O Si Si O O Si O Si O O O O O O Si O O Si O O O O O O Si Hf O O Hf O Hf O Hf O O Hf O Hf O O O O O Hf Hf Hf O O Hf O O O Hf O Hf O Hf O O O O Hf Hf Hf Hf O Hf O O O Hf O O O O O Hf O Hf O O O O Hf O O O O Hf O O O O O Hf O O Ge O Tl O Tl O O O Tl O Tl Ge O Ge Ge O O O", "tags": "000101101000011110101101111000110100010111000001100111101000011001010111222211211122221111112221221122221111221112222112212122111112211121222211111111111111111111", "positions_angstrom": [[9.705, 2.914, 5.167], [5.353, 4.503, 6.578], [2.316, 9.972, 5.692], [6.018, 3.683, 10.507], [0.91, 6.389, 7.508], [8.914, 5.967, 12.548], [5.053, 10.368, 11.587], [0.956, 6.766, 5.908], [0.005, 7.398, 10.774], [6.154, 0.969, 7.773], [7.594, 1.298, 5.605], [10.492, 2.656, 8.317], [0.578, 3.699, 7.222], [7.494, 8.62, 10.169], [4.795, 2.642, 10.769], [1.332, 7.214, 9.864], [1.988, 10.009, 10.079], [9.18, 1.547, 5.944], [5.217, 10.084, 9.993], [6.654, 5.392, 6.198], [0.906, 3.749, 11.635], [2.04, 9.842, 11.694], [1.204, 1.643, 8.695], [0.823, 0.25, 12.294], [7.922, 7.3, 12.384], [5.427, 1.486, 11.778], [8.803, 4.501, 11.772], [7.882, 5.614, 7.204], [3.874, 9.891, 6.228], [2.011, 6.292, 8.693], [8.659, 5.448, 14.067], [6.54, 6.209, 9.921], [5.508, 2.968, 6.061], [10.416, 6.476, 12.151], [10.183, 0.298, 5.594], [0.75, 9.684, 6.157], [4.953, 0.424, 5.526], [7.792, 7.193, 9.477], [9.308, 1.839, 7.542], [2.3, 4.451, 11.156], [9.949, 0.388, 9.879], [3.501, 3.369, 11.377], [0.666, 5.363, 5.085], [6.073, 1.426, 6.208], [3.725, 6.947, 6.391], [9.153, 5.271, 6.359], [5.13, 4.514, 8.199], [2.288, 4.922, 9.577], [9.864, 3.351, 11.222], [10.303, 4.247, 5.901], [4.221, 5.457, 5.933], [9.874, 3.378, 9.609], [0.855, 0.121, 9.102], [8.42, 10.148, 12.252], [6.322, 4.718, 9.305], [3.804, 10.355, 7.792], [9.434, 1.899, 11.84], [2.442, 7.147, 5.455], [4.506, 8.368, 6.154], [0.769, 9.697, 7.79], [0.193, 8.203, 5.691], [7.557, 8.803, 11.793], [6.076, 9.329, 12.297], [7.91, 7.113, 7.854], [4.909, 0.551, 8.742], [10.09, 8.877, 11.142], [7.689, 4.542, 8.425], [4.344, 1.921, 9.401], [3.37, 6.848, 7.987], [3.536, 10.292, 12.107], [9.257, 6.697, 9.953], [9.854, 0.113, 11.496], [1.07, 6.536, 23.476], [1.061, 2.534, 21.908], [1.069, 5.059, 22.092], [4.568, 1.282, 23.489], [9.778, 1.259, 19.528], [1.418, 7.105, 16.516], [2.819, 5.386, 23.908], [1.133, 2.216, 19.657], [2.639, 5.606, 12.233], [2.849, 8.427, 16.096], [6.317, 3.946, 22.382], [6.32, 0.134, 23.915], [1.066, 1.279, 23.488], [8.066, 10.313, 22.094], [6.303, 9.032, 20.244], [6.518, 1.215, 19.634], [2.882, 3.633, 20.197], [9.986, 5.62, 16.41], [6.421, 5.034, 18.506], [4.6, 2.332, 19.731], [8.068, 6.535, 23.479], [4.564, 7.783, 21.901], [1.068, 10.314, 22.087], [9.873, 4.712, 18.341], [2.816, 2.576, 23.863], [8.063, 2.536, 21.903], [1.153, 3.67, 18.235], [2.83, 10.207, 18.546], [6.32, 7.825, 23.856], [8.067, 1.284, 23.487], [4.569, 10.31, 22.1], [2.818, 3.944, 22.387], [4.656, 3.678, 18.244], [4.48, 0.936, 18.092], [2.782, 8.967, 20.242], [6.303, 6.444, 20.049], [6.317, 9.197, 22.384], [9.817, 9.2, 22.373], [6.087, 10.177, 18.429], [2.991, 4.936, 18.518], [3.992, 7.482, 13.743], [4.568, 6.53, 23.484], [2.811, 7.828, 23.854], [9.81, 2.58, 23.865], [8.063, 7.785, 21.894], [1.143, 7.721, 19.799], [2.872, 1.108, 20.054], [9.819, 5.39, 23.906], [4.567, 5.059, 22.093], [8.463, 5.995, 18.966], [9.818, 7.831, 23.844], [4.579, 7.504, 19.763], [4.564, 2.532, 21.903], [2.816, 9.196, 22.379], [1.876, 8.316, 12.181], [6.35, 3.708, 20.214], [6.91, 10.405, 16.545], [9.789, 8.555, 20.19], [7.946, 7.695, 19.82], [9.819, 0.136, 23.904], [6.318, 5.384, 23.907], [9.86, 3.77, 20.236], [4.69, 6.134, 18.24], [8.184, 2.397, 19.824], [2.813, 0.134, 23.907], [4.514, 10.288, 14.777], [8.067, 5.063, 22.091], [1.07, 7.785, 21.89], [6.315, 2.576, 23.858], [9.816, 3.948, 22.388], [7.108, 5.499, 16.599], [2.838, 6.422, 19.932], [4.259, 8.633, 15.06], [1.326, 8.729, 18.061], [9.965, 0.108, 17.184], [1.481, 1.035, 17.955], [1.154, 4.117, 14.785], [2.496, 5.528, 16.657], [5.75, 7.882, 15.679], [8.542, 7.874, 15.547], [4.058, 1.847, 15.546], [0.728, 6.266, 18.52], [7.534, 1.885, 13.525], [7.159, 8.69, 16.253], [8.162, 3.504, 18.16], [2.404, 7.033, 13.213], [8.439, 6.085, 15.681], [1.271, 6.741, 14.515], [4.517, 8.922, 18.312], [7.411, 8.481, 18.026]]}, "structure_after_r2SCAN": {"cell_angstrom": [10.5, 10.5, 29.0], "elements": "O Si O O O Si Si Si Si O O Si O O Si O O Si O O O Si O O O O O Si Si Si O O O O O Si O Si O Si O O O Si Si O O O Si Si O O Si O Si O O O O O O Si O O Si O O O O O O Si Hf O O Hf O Hf O Hf O O Hf O Hf O O O O O Hf Hf Hf O O Hf O O O Hf O Hf O Hf O O O O Hf Hf Hf Hf O Hf O O O Hf O O O O O Hf O Hf O O O O Hf O O O O Hf O O O O O Hf O O Ge O Tl O Tl O O O Tl O Tl Ge O Ge Ge O O O", "tags": "000101101000011110101101111000110100010111000001100111101000011001010111222211211122221111112221221122221111221112222112212122111112211121222211111111111111111111", "positions_angstrom": [[9.705, 2.914, 5.167], [5.353, 4.503, 6.578], [2.316, 9.972, 5.692], [6.036, 3.695, 10.504], [0.91, 6.389, 7.508], [9.078, 5.944, 12.589], [5.164, 10.367, 11.577], [0.956, 6.766, 5.908], [0.064, 7.381, 10.77], [6.154, 0.969, 7.773], [7.594, 1.298, 5.605], [10.492, 2.656, 8.317], [0.578, 3.699, 7.222], [7.601, 8.596, 10.203], [4.843, 2.629, 10.776], [1.387, 7.243, 9.856], [2.051, 10.022, 10.081], [9.18, 1.547, 5.944], [5.27, 10.078, 9.977], [6.654, 5.392, 6.198], [0.984, 3.784, 11.661], [2.158, 9.837, 11.695], [1.204, 1.643, 8.695], [0.932, 0.212, 12.325], [8.057, 7.269, 12.446], [5.526, 1.486, 11.757], [8.892, 4.49, 11.809], [7.882, 5.614, 7.204], [3.874, 9.891, 6.228], [2.011, 6.292, 8.693], [9.023, 5.415, 14.118], [6.573, 6.213, 9.928], [5.508, 2.968, 6.061], [10.554, 6.459, 12.137], [10.183, 0.298, 5.594], [0.75, 9.684, 6.157], [4.953, 0.424, 5.526], [7.843, 7.174, 9.483], [9.308, 1.839, 7.542], [2.379, 4.468, 11.16], [10.003, 0.345, 9.914], [3.543, 3.344, 11.39], [0.666, 5.363, 5.085], [6.073, 1.426, 6.208], [3.725, 6.947, 6.391], [9.153, 5.271, 6.359], [5.13, 4.514, 8.199], [2.305, 4.929, 9.583], [9.95, 3.34, 11.254], [10.303, 4.247, 5.901], [4.221, 5.457, 5.933], [9.916, 3.367, 9.637], [0.897, 0.114, 9.108], [8.536, 10.117, 12.299], [6.326, 4.727, 9.304], [3.804, 10.355, 7.792], [9.567, 1.877, 11.875], [2.442, 7.147, 5.455], [4.506, 8.368, 6.154], [0.769, 9.697, 7.79], [0.193, 8.203, 5.691], [7.676, 8.768, 11.825], [6.187, 9.315, 12.268], [7.91, 7.113, 7.854], [4.909, 0.551, 8.742], [10.197, 8.852, 11.197], [7.689, 4.542, 8.425], [4.354, 1.911, 9.418], [3.37, 6.848, 7.987], [3.646, 10.314, 12.113], [9.316, 6.682, 9.949], [9.96, 0.092, 11.534], [1.858, 6.494, 23.542], [1.849, 2.492, 21.974], [1.858, 5.017, 22.158], [5.356, 1.24, 23.554], [10.566, 1.23, 19.632], [2.13, 7.093, 16.565], [3.607, 5.343, 23.974], [1.909, 2.21, 19.733], [2.833, 5.626, 12.204], [3.554, 8.374, 16.098], [7.105, 3.903, 22.448], [7.108, 0.091, 23.981], [1.854, 1.236, 23.554], [8.854, 10.27, 22.16], [7.083, 9.012, 20.296], [7.317, 1.185, 19.658], [3.676, 3.611, 20.259], [10.618, 5.462, 16.419], [7.189, 5.011, 18.608], [5.389, 2.3, 19.801], [8.856, 6.492, 23.545], [5.352, 7.74, 21.967], [1.856, 10.272, 22.153], [10.622, 4.685, 18.389], [3.604, 2.533, 23.929], [8.851, 2.493, 21.969], [1.924, 3.68, 18.324], [3.602, 10.201, 18.648], [7.108, 7.783, 23.922], [8.855, 1.241, 23.553], [5.357, 10.268, 22.166], [3.606, 3.901, 22.453], [5.441, 3.64, 18.31], [5.243, 0.909, 18.176], [3.555, 8.932, 20.321], [7.063, 6.427, 20.141], [7.105, 9.155, 22.45], [10.605, 9.157, 22.439], [6.843, 10.138, 18.473], [3.778, 4.895, 18.551], [4.398, 7.509, 13.619], [5.356, 6.488, 23.549], [3.599, 7.786, 23.92], [10.598, 2.537, 23.93], [8.851, 7.743, 21.96], [1.897, 7.701, 19.848], [3.647, 1.086, 20.158], [10.607, 5.348, 23.972], [5.355, 5.016, 22.159], [9.21, 5.954, 19.054], [10.606, 7.788, 23.91], [5.331, 7.475, 19.825], [5.352, 2.489, 21.969], [3.604, 9.154, 22.445], [2.068, 8.315, 12.216], [7.128, 3.664, 20.299], [7.564, 10.309, 16.552], [10.549, 8.535, 20.244], [8.703, 7.672, 19.868], [10.607, 0.093, 23.97], [7.106, 5.341, 23.973], [10.634, 3.746, 20.302], [5.458, 6.106, 18.326], [8.966, 2.365, 19.893], [3.601, 0.091, 23.973], [5.056, 10.288, 14.69], [8.855, 5.02, 22.157], [1.858, 7.742, 21.956], [7.103, 2.534, 23.924], [10.604, 3.905, 22.453], [7.759, 5.52, 16.715], [3.564, 6.393, 19.939], [4.856, 8.612, 14.947], [2.121, 8.73, 18.13], [10.726, -0.02, 17.369], [2.256, 1.03, 18.042], [1.77, 4.119, 14.753], [3.211, 5.526, 16.719], [6.398, 7.875, 15.487], [9.215, 7.805, 15.626], [4.61, 1.795, 15.637], [1.372, 6.315, 18.528], [7.633, 1.752, 13.553], [7.773, 8.589, 16.257], [8.922, 3.471, 18.227], [2.769, 7.074, 13.184], [9.081, 6.023, 15.742], [1.782, 6.742, 14.593], [5.262, 8.893, 18.372], [8.055, 8.37, 18.042]]}, "run_times": ["melt and quench of 2 cells with the learned potential PET-MAD, 64 runs (162 atoms): 2,270 to 5,699 s each on 4 vCPUs (AMD EPYC, Intel Xeon).", "r²SCAN relaxation, 128 runs (162 atoms): 89 to 699 s each on 16 vCPUs (AMD EPYC, Intel Xeon).", "HSE06 single point, 4 runs (162 atoms): 408 to 1,136 s each on 16 vCPUs (AMD EPYC, Intel Xeon)."]}